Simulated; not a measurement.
{"formula": "Li3Ta7O19", "space_group": "P6_3/m", "property": "effective masses", "method": {"name": "r²SCAN without spin–orbit coupling or phonons, as the bare bands' conductivity masses, averaged over each edge's carriers at 300 K", "program": "The DFT code and BoltzTraP2 26.3.1", "known_error": "We have no test on bands as narrow as its holes', whose masses depend strongly on the functional, and whose real carriers often hop as small polarons, while in our tests the electrons' masses of 12 semiconductors were 8% off HSE06's."}, "notes": ["A carrier's mass is the harmonic mean over directions.", "The distance to the next band is the least at one k-point, among the states within 0.1 eV of the edge.", "Spin–orbit coupling on its heavy atoms can change the masses markedly.", "The remaining notes are on the crystal's structure and ground state.", "In a wide-gap oxide of Ti, V, Nb, Ta, Mo or W, the gap in r²SCAN is typically 0 to 15% below the measured edge of absorption, by our tests."], "caution": "Some of these results are doubtful; see the notes after them.", "structure": {"cell": {"a": 6.243, "c": 19.921}, "sites": [["Li", "6g", 0.5, 0, 0], ["Ta", "2b", 0, 0, 0], ["Ta", "12i", 0.0289, 0.3341, 0.155], ["O", "4e", 0, 0, 0.1639], ["O", "4f", "1/3", "2/3", 0.1407], ["O", "6h", 0.0708, 0.3627, 0.25], ["O", "12i", 0.0558, 0.2903, 0.0547], ["O", "12i", 0.088, 0.4217, 0.6496]], "relaxed_in": "r²SCAN", "starting_structure": "a calculated one from the Materials Project"}, "values": {"electron_mass_mₑ": 0.82, "electron_masses_by_direction_mₑ": {"in the ab plane": 1.1, "along c": 0.53}, "electron_density_of_states_mass_mₑ": 1.9, "effective_density_of_conduction_states_at_300_K_per_cm3": 6.7e+19, "conduction_bottom_at": "M", "distance_to_the_next_conduction_band_eV": 0.18, "hole_mass_mₑ": 3.3, "hole_masses_by_direction_mₑ": {"in the ab plane": 2.5, "along c": 12}, "hole_density_of_states_mass_mₑ": 5.9, "effective_density_of_valence_states_at_300_K_per_cm3": 3.6e+20, "valence_top_at": "Γ", "distance_to_the_next_valence_band_eV": 0.0}, "ground_state": {"method": "r²SCAN", "program": "dft", "energy_above_hull_meV_per_atom": 66, "magnetic_order": "none"}, "notes_on_the_results": {"notes": ["Two bands meet at the valence top, to within 5 meV.", "A check of the slopes at some points suggests that the interpolation makes the holes about 10% too heavy."]}, "run_times": {"this_property": ["r²SCAN single point with band energies, 6 runs (58 atoms, 32 k-points): from 13 s (bands at 18 k-points) to 2.4 min (bands at 320 k-points) on 16 vCPUs (AMD EPYC), summing to 8.5 min.", "BoltzTraP2, band interpolation and Boltzmann transport (58 atoms, 20 bands, 470 irreducible k-points): 36 s on 4 vCPUs (AMD EPYC).", "Together these used 2.3 vCPU-hours."]}}